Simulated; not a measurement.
{"formula": "Fe2Pt5", "space_group": "C2/c", "property": "Bader charges", "method": {"name": "r²SCAN, with Bader's analysis of the density", "program": "our DFT code", "known_error": "In our tests on over 100 crystals, our DFT code's and VASP's mean charges of an element differed by 0.01 e in the median, and by about 0.3 e at most, in perchlorates, where our DFT code's match a calculation with all the electrons."}, "notes": ["Sites are numbered by element in the order of the structure's list, and are given only where an element's atoms differ by 0.05 e or more.", "A Bader charge is not an oxidation state: in a salt it's usually smaller, and in an alloy it also counts how the atoms share the space.", "Our own script averages the atoms' charges, and gives any maximum of the density on a bond between two like atoms of a non-metal or metalloid to those atoms.", "Electrons between the atoms, as in an electride, count as an atom's unless the density has a maximum there.", "The values leave out spin–orbit coupling.", "The remaining notes are on the crystal's structure and ground state.", "r²SCAN puts the magnetic metals Cr, Fe and Co too low in energy beside many of their compounds, so one that has been made can seem unstable, most of all where that element is among its competing phases.", "r²SCAN can give a metal moments that are too large, or that the real one lacks, and can choose the wrong order."], "values": {"mean_charges_e": {"Fe": 0.95, "Pt": -0.38}, "charges_of_unlike_sites_e": {"Pt1": -0.48, "Pt2": -0.43, "Pt3": -0.28}, "mean_basin_volumes_Å3": {"Fe": 9.6, "Pt": 16.7}}, "structure": {"cell": {"a": 12.353, "b": 4.706, "c": 7.076, "beta": 93.64}, "sites": [["Fe", "8f", 0.078, 0.1802, 0.105], ["Pt", "4e", 0, 0.7011, 0.25], ["Pt", "8f", 0.1298, 0.3196, 0.4565], ["Pt", "8f", 0.2143, 0.1708, 0.8199]], "relaxed_in": "r²SCAN", "starting_structure": "a calculated one from the Alexandria database"}, "ground_state": {"method": "r²SCAN", "program": "our DFT code", "energy_above_hull_meV_per_atom": 64, "magnetic_order": "ferromagnetic"}, "run_times": {"this_property": ["Our DFT code, r²SCAN single point with Bader charges (14 atoms, 480 k-points, spin-polarised): 93 s on 16 vCPUs (AMD EPYC)."]}}